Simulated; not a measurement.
{"material": "amorphous SiO₂/largely crystalline HfO₂ with an oxide layer of 50% Ga and 50% Lu", "family": "dipole layers between amorphous silica and largely crystalline hafnia", "design": {"dopant": "Ga", "codopant": "Lu", "share": 50}, "added_cations_1e14_per_cm2": {"Ga": 3.63, "Lu": 3.63}, "method": "Learned potentials made this structure. NEP89 quenched the two films, and PET-MAD relaxed them, and then, with every mass set to 25 u, melted the middle of the stack at 5000 K, held it at 3200 K for 4.5 ps, cooled it to 1400 K in 9 ps and then to 100 K, and relaxed it. r²SCAN at 500 eV (PAW, Γ point, dipole correction) then relaxed it for up to 12 steps, towards 0.12 eV/Å. Atoms tagged 0 stayed where the potentials put them, and those tagged 2 moved as one body. The undoped stacks' and crystalline oxides' values were calculated beforehand in the DFT code, with the same PAW files. A threshold shift is the vacuum step of a blank, which is the same stack with a layer of HfO₂, less this stack's.", "check_against_measurements": "This method missed its check: for six elements, differences between mean shifts were 0.32 V off, where 0.25 was allowed and predicting no change gives 0.44. That supports a large change's direction, and not its size. The other quantities are unchecked. No measured shift was compared for Ga. No measured shift was compared for Lu.", "limits": "There is no silicon channel, gate metal or fixed charge, and the layer was put at the interface by hand. The potentials have no explicit long-range electrostatics. PET-MAD's energies favour large dipoles more than r²SCAN's do, so it probably exaggerates differences between layers. The slab's free faces can set its gap. The melt's height is fixed by an assumed volume for each oxide, which the added thickness mostly repeats.", "note": "This is one small glass. Its step scatters from glass to glass by 0.6 to 1.2 V, depending on the layer, so only the mean of many is a prediction. A state's shares are as the DFT code divides it among the atoms, and another division would give other shares.", "zero_of_the_shifts": "The blank only adds HfO₂ to HfO₂, which should shift nothing, yet its vacuum step lies 0.26 ± 0.05 V from that of the stack with no layer, for an unknown cause. So the zero of these shifts is unsure by about that much, and those from the blank were mostly more negative than the measured ones.", "threshold_shift_of_all_cells_V": {"mean": 0.022, "standard_error": 0.071, "cells": 127, "mean_from_the_stack_with_no_layer": 0.288}, "r2SCAN": {"vacuum_step_hafnia_less_silica_eV": -1.899, "slab_gap_eV": 4.084, "highest_filled_state_shares": {"O": 0.94, "Si": 0.02, "Hf": 0.0, "Lu": 0.04, "Ga": 0.0}, "lowest_empty_state_shares": {"O": 0.47, "Si": 0.01, "Hf": 0.43, "Lu": 0.03, "Ga": 0.07}, "threshold_shift_V": 0.437, "largest_force_left_eV_per_angstrom": 0.087, "dopants": {"Ga": {"effective_coordination_number": 4.01, "oxygen_bond_angstrom": 1.848, "share_of_its_oxygens_on_Si": 0.2, "share_of_its_oxygens_on_Hf": 0.73}, "Lu": {"effective_coordination_number": 4.86, "oxygen_bond_angstrom": 2.178, "share_of_its_oxygens_on_Si": 0.38, "share_of_its_oxygens_on_Hf": 0.69}}, "Si_O_Si_bridges": 42, "oxygens_on_one_Si": 12, "O_O_bonds": 0}, "structure_from_the_learned_potentials": {"cell_angstrom": [10.5, 10.5, 29.0], "elements": "O Si O O O O O O O O O O O Si Si Si O O Si Si O O O O Si Si O Si Si O Si O Si O O O O Si O Si Si O O O Si O O O O O Si O O O O O O O Si O Si O Si O O Si Si Si Si O O O Hf O O Hf Hf O O O O O O O O O O O O Hf O O O Hf O Hf O O O O O O Hf O Hf O O Hf Hf Hf O O Hf O O O Hf Hf O O O O Hf O Hf Hf O Hf O Hf O Hf O O Hf Hf O O O Hf O O O Hf O O Lu O O Ga O Ga O Lu O Lu Ga O O O O O Ga Lu", "tags": "01100111000100001100110111110001100100111000001010010110000111100011001111121122222111212221111211212221112211212222112211212122112221122211121211111111111111111111", "positions_angstrom": [[9.02, 7.674, 6.16], [10.012, 7.856, 11.269], [3.301, 7.515, 10.764], [6.569, 7.898, 8.77], [5.704, 0.952, 7.812], [3.449, 7.696, 15.336], [7.591, 4.358, 15.556], [2.951, 1.685, 9.7], [7.184, 9.766, 6.222], [5.627, 4.313, 5.594], [6.888, 3.154, 7.478], [0.477, 3.928, 12.381], [9.786, 10.264, 6.12], [10.114, 6.482, 6.498], [3.222, 9.884, 6.44], [6.782, 3.162, 5.85], [9.982, 6.376, 11.944], [8.799, 8.777, 17.723], [4.653, 4.762, 6.86], [9.652, 3.538, 6.134], [5.564, 6.101, 10.414], [0.664, 7.817, 10.158], [3.261, 10.345, 7.992], [4.702, 0.268, 11.058], [8.376, 5.748, 15.898], [1.999, 6.938, 10.01], [1.694, 10.16, 10.448], [0.559, 6.6, 15.041], [9.175, 4.836, 8.756], [6.327, 1.685, 5.36], [5.993, 0.391, 6.288], [7.063, 10.061, 10.27], [1.113, 10.264, 11.969], [0.166, 2.249, 5.993], [3.303, 5.57, 6.435], [0.509, 1.257, 12.224], [5.41, 5.811, 7.825], [2.508, 6.942, 6.852], [3.001, 4.397, 17.67], [4.236, 1.798, 10.721], [7.731, 8.839, 9.461], [2.224, 7.022, 8.444], [3.272, 8.268, 6.36], [9.987, 6.098, 8.09], [8.67, 9.215, 6.65], [1.891, 0.118, 5.819], [8.57, 8.029, 10.587], [4.352, 3.371, 7.696], [6.604, 10.439, 12.938], [10.084, 5.055, 5.688], [0.534, 0.724, 6.522], [9.789, 4.4, 10.164], [1.067, 7.062, 6.14], [2.262, 10.128, 13.159], [5.318, 6.18, 17.769], [8.748, 9.251, 8.272], [8.274, 3.358, 5.278], [9.363, 3.619, 7.718], [5.638, 2.512, 8.285], [3.932, 2.45, 12.159], [6.015, 9.952, 11.529], [5.582, 8.394, 11.71], [0.225, 5.062, 11.303], [4.597, 10.316, 5.72], [0.81, 0.624, 8.152], [6.348, 6.304, 9.025], [0.307, 2.557, 13.182], [4.727, 7.066, 11.409], [2.168, 0.381, 9.042], [7.698, 5.417, 9.02], [5.468, 2.54, 9.89], [1.649, 5.479, 10.63], [9.072, 9.632, 19.562], [8.68, 1.042, 19.272], [7.259, 6.098, 19.49], [1.955, 0.773, 23.289], [1.914, 7.503, 19.732], [10.494, 3.363, 20.11], [3.704, 7.171, 23.72], [3.704, 9.978, 23.661], [7.203, 9.98, 23.669], [7.206, 1.922, 23.719], [3.705, 4.729, 23.666], [5.64, 3.52, 18.006], [7.227, 3.652, 20.06], [0.021, 8.092, 15.394], [8.945, 4.776, 21.713], [8.477, 0.206, 15.587], [8.953, 7.497, 21.905], [8.954, 0.775, 23.291], [5.453, 10.024, 21.708], [0.312, 10.424, 18.216], [2.242, 8.074, 17.845], [5.526, 4.957, 19.498], [0.215, 8.609, 20.109], [1.955, 6.023, 23.293], [1.906, 2.275, 18.493], [8.748, 5.859, 17.51], [8.944, 10.024, 21.707], [10.398, 1.86, 16.402], [7.202, 4.731, 23.674], [5.454, 4.775, 21.712], [5.456, 0.774, 23.293], [0.482, 5.961, 19.635], [3.941, 2.22, 18.218], [3.688, 8.611, 20.098], [3.704, 1.919, 23.719], [0.205, 3.36, 22.193], [8.488, 2.364, 15.63], [1.862, 4.316, 19.419], [1.952, 4.771, 21.711], [7.186, 8.89, 19.937], [3.706, 8.609, 22.19], [1.955, 2.245, 21.902], [5.455, 7.496, 21.908], [1.952, 10.02, 21.706], [3.354, 6.37, 17.039], [9.179, 4.936, 19.296], [0.202, 9.979, 23.659], [0.205, 7.171, 23.719], [8.457, 2.985, 17.739], [3.602, 0.188, 18.365], [0.205, 8.608, 22.189], [6.492, 1.945, 15.408], [7.205, 3.365, 22.196], [10.324, 2.056, 18.398], [7.206, 7.173, 23.722], [3.705, 3.36, 22.193], [0.269, 4.095, 17.899], [5.244, 9.741, 19.397], [0.206, 1.92, 23.718], [8.953, 6.026, 23.296], [5.457, 2.247, 21.907], [1.457, 5.872, 16.209], [7.113, 7.426, 17.855], [5.456, 6.024, 23.297], [8.955, 2.248, 21.905], [0.203, 4.73, 23.664], [3.22, 6.009, 19.424], [10.028, 9.752, 16.326], [3.818, 3.462, 19.992], [1.954, 7.494, 21.904], [5.71, 1.184, 19.025], [7.204, 8.614, 22.193], [7.379, 7.036, 15.857], [3.914, 5.162, 15.354], [6.38, 10.358, 14.943], [1.533, 2.614, 14.276], [4.301, 10.392, 14.863], [2.11, 9.947, 17.726], [10.453, 9.127, 12.207], [7.19, 2.236, 18.884], [9.702, 5.683, 14.964], [3.357, 1.57, 13.929], [4.501, 6.229, 12.751], [1.613, 3.571, 16.244], [3.3, 6.306, 14.03], [5.814, 8.943, 17.675], [1.511, 6.528, 13.73], [3.722, 2.416, 16.158], [9.373, 2.556, 13.91], [1.626, 10.142, 15.958], [2.826, 9.318, 14.792], [5.491, 3.842, 15.91]]}, "structure_after_r2SCAN": {"cell_angstrom": [10.5, 10.5, 29.0], "elements": "O Si O O O O O O O O O O O Si Si Si O O Si Si O O O O Si Si O Si Si O Si O Si O O O O Si O Si Si O O O Si O O O O O Si O O O O O O O Si O Si O Si O O Si Si Si Si O O O Hf O O Hf Hf O O O O O O O O O O O O Hf O O O Hf O Hf O O O O O O Hf O Hf O O Hf Hf Hf O O Hf O O O Hf Hf O O O O Hf O Hf Hf O Hf O Hf O Hf O O Hf Hf O O O Hf O O O Hf O O Lu O O Ga O Ga O Lu O Lu Ga O O O O O Ga Lu", "tags": "01100111000100001100110111110001100100111000001010010110000111100011001111121122222111212221111211212221112211212222112211212122112221122211121211111111111111111111", "positions_angstrom": [[9.02, 7.674, 6.16], [9.977, 7.809, 11.247], [3.27, 7.479, 10.792], [6.569, 7.898, 8.77], [5.704, 0.952, 7.812], [3.369, 7.519, 15.274], [7.563, 4.139, 15.442], [2.917, 1.695, 9.708], [7.184, 9.766, 6.222], [5.627, 4.313, 5.594], [6.888, 3.154, 7.478], [0.471, 3.877, 12.362], [9.786, 10.264, 6.12], [10.114, 6.482, 6.498], [3.222, 9.884, 6.44], [6.782, 3.162, 5.85], [9.949, 6.331, 11.922], [8.711, 8.56, 17.585], [4.653, 4.762, 6.86], [9.652, 3.538, 6.134], [5.556, 6.095, 10.405], [0.635, 7.771, 10.147], [3.261, 10.345, 7.992], [4.67, 0.268, 11.031], [8.335, 5.541, 15.752], [1.984, 6.911, 10.004], [1.711, 10.091, 10.405], [0.514, 6.402, 14.919], [9.175, 4.836, 8.756], [6.327, 1.685, 5.36], [5.993, 0.391, 6.288], [7.054, 10.077, 10.229], [1.084, 10.197, 11.9], [0.166, 2.249, 5.993], [3.303, 5.57, 6.435], [0.47, 1.191, 12.086], [5.41, 5.811, 7.825], [2.508, 6.942, 6.852], [2.952, 4.17, 17.549], [4.219, 1.805, 10.705], [7.723, 8.839, 9.447], [2.224, 7.022, 8.444], [3.272, 8.268, 6.36], [9.987, 6.098, 8.09], [8.67, 9.215, 6.65], [1.891, 0.118, 5.819], [8.534, 8.014, 10.582], [4.352, 3.371, 7.696], [6.591, 10.442, 12.872], [10.084, 5.055, 5.688], [0.534, 0.724, 6.522], [9.777, 4.37, 10.157], [1.067, 7.062, 6.14], [2.213, 10.042, 13.098], [5.246, 5.944, 17.662], [8.748, 9.251, 8.272], [8.274, 3.358, 5.278], [9.363, 3.619, 7.718], [5.638, 2.512, 8.285], [3.914, 2.443, 12.149], [5.996, 9.956, 11.47], [5.562, 8.404, 11.659], [0.215, 5.023, 11.293], [4.597, 10.316, 5.72], [0.81, 0.624, 8.152], [6.348, 6.304, 9.025], [0.277, 2.46, 13.077], [4.723, 7.06, 11.396], [2.168, 0.381, 9.042], [7.698, 5.417, 9.02], [5.456, 2.54, 9.89], [1.632, 5.444, 10.608], [8.987, 9.38, 19.433], [8.614, 0.791, 19.132], [7.213, 5.824, 19.33], [1.875, 0.503, 23.162], [1.827, 7.254, 19.612], [10.427, 3.094, 19.979], [3.624, 6.902, 23.593], [3.624, 9.709, 23.534], [7.123, 9.711, 23.542], [7.126, 1.652, 23.592], [3.624, 4.46, 23.539], [5.583, 3.286, 17.876], [7.125, 3.38, 19.948], [-0.04, 7.885, 15.278], [8.864, 4.506, 21.586], [8.458, 0.014, 15.457], [8.873, 7.228, 21.778], [8.873, 0.506, 23.164], [5.373, 9.754, 21.58], [0.246, 10.183, 18.114], [2.164, 7.844, 17.738], [5.464, 4.701, 19.378], [0.126, 8.354, 19.984], [1.874, 5.754, 23.166], [1.852, 2.033, 18.353], [8.723, 5.646, 17.356], [8.863, 9.755, 21.58], [10.342, 1.651, 16.29], [7.122, 4.462, 23.547], [5.373, 4.506, 21.585], [5.375, 0.505, 23.166], [0.407, 5.702, 19.514], [3.884, 1.986, 18.076], [3.618, 8.355, 19.972], [3.624, 1.65, 23.592], [0.125, 3.091, 22.066], [8.462, 2.162, 15.518], [1.801, 4.076, 19.294], [1.872, 4.502, 21.584], [7.107, 8.631, 19.815], [3.626, 8.34, 22.063], [1.875, 1.975, 21.774], [5.374, 7.227, 21.78], [1.872, 9.751, 21.579], [3.289, 6.157, 16.931], [9.129, 4.672, 19.119], [0.122, 9.71, 23.532], [0.125, 6.902, 23.592], [8.42, 2.791, 17.66], [3.526, -0.04, 18.272], [0.125, 8.339, 22.062], [6.453, 1.734, 15.352], [7.124, 3.096, 22.069], [10.282, 1.808, 18.285], [7.126, 6.904, 23.594], [3.625, 3.091, 22.066], [0.212, 3.86, 17.776], [5.17, 9.496, 19.271], [0.126, 1.651, 23.591], [8.873, 5.756, 23.169], [5.377, 1.978, 21.78], [1.392, 5.658, 16.091], [7.04, 7.174, 17.716], [5.375, 5.755, 23.17], [8.874, 1.979, 21.778], [0.123, 4.46, 23.537], [3.128, 5.764, 19.316], [9.972, 9.531, 16.214], [3.754, 3.204, 19.864], [1.874, 7.225, 21.776], [5.665, 0.927, 18.852], [7.124, 8.344, 22.066], [7.305, 6.802, 15.721], [3.863, 4.97, 15.244], [6.358, 10.153, 14.858], [1.502, 2.43, 14.165], [4.276, 10.181, 14.752], [2.038, 9.712, 17.635], [10.417, 9.081, 12.178], [7.136, 1.987, 18.751], [9.654, 5.493, 14.81], [3.355, 1.408, 13.846], [4.557, 6.236, 12.753], [1.56, 3.367, 16.123], [3.273, 6.146, 13.945], [5.734, 8.692, 17.559], [1.491, 6.369, 13.626], [3.682, 2.212, 16.019], [9.344, 2.429, 13.809], [1.573, 9.94, 15.87], [2.781, 9.148, 14.696], [5.45, 3.641, 15.783]]}, "run_times": ["melt and quench of 2 cells with the learned potential PET-MAD, 64 runs (164 atoms): 2,019 to 6,539 s each on 4 vCPUs (AMD EPYC, Intel Xeon).", "r²SCAN relaxation, 128 runs (164 atoms): 152 to 1,283 s each on 16 vCPUs (AMD EPYC, Intel Xeon).", "HSE06 single point, 3 runs (164 atoms): 629 to 732 s each on 16 vCPUs (AMD EPYC)."]}